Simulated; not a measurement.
{"formula": "Hf7ZrO16", "space_group": "P1", "property": "point defect", "of": {"defect": "Zr on Hf's site", "site": ["Hf", "1a", 0.0167, 0.0165, 0.4999]}, "method": {"name": "r²SCAN supercell at one k-point, searched from several starting structures in PBEsol, relaxed in VASP, given its energies by single points in our DFT code, corrected for its size, and set against HSE06's band edges", "program": "VASP 6.6.1 for the supercells' structures, with our DFT code for their energies, our DFT code for the band edges and the permittivity, and pydefect 0.10.1 for the correction", "known_error": "This sort of defect wasn't checked systematically, but donors' levels deeper than 0.1 eV were 0.4 eV from measured ones on average, and anion vacancies' 0.6 eV; formation energies were 0.5 eV off for Schottky and Frenkel pairs, nearly all in halides, and a like calculation of neutral oxygen vacancies was 0.8 eV off. All those tests but the oxygen vacancies' had VASP's energies for the supercells, and not our DFT code's. The cells weren't relaxed again in our DFT code, which would usually change the energies only slightly."}, "notes": ["Where Zr has a partly filled d or f shell, its levels are less sure, since r²SCAN misplaces such a shell.", "The remaining notes are on the crystal's structure and ground state.", "The gap in r²SCAN is typically 20 to 30% too narrow, by our tests."], "caution": "Some of these results are doubtful; see the notes after them.", "structure": {"cell": {"a": 7.137, "b": 7.146, "c": 7.276, "alpha": 119.25, "beta": 119.16, "gamma": 90.33}, "sites": [["Hf", "1a", 0, 0, 0], ["Hf", "1a", 0.0167, 0.0165, 0.4999], ["Hf", "1a", 0.0326, 0.5323, 0.5653], ["Hf", "1a", 0.0493, 0.5493, 0.065], ["Hf", "1a", 0.4997, 0.4991, 0.0001], ["Hf", "1a", 0.5324, 0.0313, 0.5646], ["Hf", "1a", 0.5497, 0.0486, 0.0646], ["Zr", "1a", 0.5174, 0.5161, 0.5013], ["O", "1a", 0.0004, 0.8604, 0.6645], ["O", "1a", 0.1216, 0.3709, 0.7642], ["O", "1a", 0.1782, 0.928, 0.3012], ["O", "1a", 0.1861, 0.5481, 0.398], ["O", "1a", 0.3207, 0.1787, 0.1639], ["O", "1a", 0.3693, 0.7268, 0.8975], ["O", "1a", 0.389, 0.1384, 0.8005], ["O", "1a", 0.4096, 0.6602, 0.2634], ["O", "1a", 0.5011, 0.359, 0.6654], ["O", "1a", 0.6224, 0.8726, 0.7653], ["O", "1a", 0.6784, 0.4272, 0.2992], ["O", "1a", 0.6877, 0.0481, 0.3991], ["O", "1a", 0.8202, 0.6811, 0.1643], ["O", "1a", 0.8688, 0.2279, 0.8988], ["O", "1a", 0.8918, 0.6402, 0.802], ["O", "1a", 0.9104, 0.1598, 0.2646]], "relaxed_in": "r²SCAN", "starting_structure": "an ordered model of a disordered alloy, made by putting other elements into a structure from the Materials Project or the Crystallography Open Database and relaxing it with the learned potential PET-OMat"}, "values": {"host_band_gap_eV": 5.91, "stable_charges": [0], "further_charges_may_be_stable": true, "transition_levels": [], "formation_energy_with_fermi_level_at_valence_band_top_eV": {"0": -0.01}, "formation_energy_with_fermi_level_in_mid_gap_eV": -0.01, "growth_for_these_energies": {"favours_the_defect": "most", "chemical_potentials_from_elements_at_0_K_eV": {"Zr": -9.03, "Hf": -9.21}, "in_equilibrium_with": ["the phases into which the crystal would decompose, in its place", "solid ZrO₂ from the Materials Project"]}}, "ground_state": {"method": "r²SCAN", "program": "our DFT code", "energy_above_hull_meV_per_atom": 20, "magnetic_order": "none"}, "notes_on_the_results": {"notes": ["Charges from +2 to −2 were calculated, in a supercell of 96 atoms whose images lie 10.1 Å apart. There, at one mean-value k-point, away from Γ, VASP relaxed 17 defect structures with PBEsol, and then, with r²SCAN, the best at each charge that the defect held. A relaxation stops, often at its first step in the second functional, once it is predicted to gain under 4 meV more in the first or 8 meV in the second, and that gain is counted. One that runs out of steps may have up to 50 meV left. The size correction (after Kumagai and Oba) uses a static permittivity of 20 to 24 by axis. Of three sites it is on the one that is lowest at a charge of 0, by 0.00 and 0.00 eV in PBEsol. Its other charges were started only there, and on another site its levels may differ. Of the seven sites that Hf has, only three were calculated.", "Aligned by the mean electrostatic potential, HSE06's valence-band top lies 0.72 eV below r²SCAN's, and its conduction-band bottom 0.45 eV above r²SCAN's, whose gap is 4.74 eV with the supercell's settings. These values leave out spin–orbit coupling, which narrows the ground state's gap by 0.04 eV. Unless it is said below, a deep level stays put while those edges move, so its depth changes by that edge's shift.", "The formation energies and levels are from single points in our DFT code with r²SCAN, at the same k-point, on the structures that VASP relaxed: the perfect cell's and the defect's at charges of +2 and 0, and also as the trapped hole distorts it. The elements' energies are our DFT code's too, as the chemical potentials are. The structures, the spins, the orbitals that decide which states count and the relaxation that follows a capture are VASP's. So are r²SCAN's own gap and band edges above, and the energy by which the perfect crystal traps a carrier, which therefore compares only roughly with the energies here.", "The charges' crossing (+2/0) lies 0.49 eV above the valence-band top.", "At a charge of 0, it has 7 O at 2.04 to 2.28 Å, where Hf had 7 O at 2.03 to 2.25 Å. At a charge of +2, it has 7 O at 2.00 to 2.30 Å, where Hf had 7 O at 2.03 to 2.25 Å, and lies 0.3 Å off the site, and one O atom has moved 0.9 Å off its site. At a charge of +1 the defect has the localised hole. 65% of its orbital is on one O, with 11% on another O nearby. The first O's 2 bonds to Hf, of 2.03 to 2.13 Å, lengthen by 0.10 Å, and its bond to Zr, of 2.16 Å, lengthens by 0.13 Å.", "These energies put the crystal 20 meV per atom above its competing phases of other formulas, which is within the functional's error, so it is taken as level with them, which narrows the chemical potentials' range or fixes them.", "The following capture's numbers are only for information, and aren't settled, since the energy of one of its two charges isn't. At a charge of +1 the defect can capture an electron from the conduction-band bottom, which frees 5.36 eV. The atoms then move, by 2.8 amu^½ Å in mass-weighted distance, and give 1.04 eV to phonons, so the emission peaks at 4.32 eV. Of that relaxation, 0.30 eV is the correction for the cell's size, mostly for the ions' polarisation beyond it. The motion and its forces are only those within the cell. By the forces that set off that motion, the phonons' mean energy is 51 meV, and so the Huang–Rhys factor is 21. That makes the band 0.54 eV wide at half its height in the cold, and 0.62 eV at 300 K. The two states' parabolas cross 4.5 eV up, which is the classical barrier to capture without light. Any error in HSE06's gap passes into these energies.", "A hole traps itself beside it by 0.55 eV, and in the perfect crystal by 0.54 eV, both by VASP, so the defect hardly binds it, and the energy and levels at a charge of +1 aren't counted. Whether a charge more positive than 0 is stable isn't known, since that turns on an energy that this method can't give.", "These numbers aren't settled, and are only for information. With the Fermi level at the valence-band top, the formation energy came out at −0.99 eV at a charge of +2 and −0.55 eV at +1. A localised carrier's energy is from an orbital of the distorted cell without it, and moves with its band edge from r²SCAN to HSE06. Counted from the valence-band top, the runs put the level (+2/+1) at 0.44 eV and the level (+1/0) at 0.55 eV.", "O₂ is taken as no richer than at 1000 K and 1 bar, and all else is at 0 K. When neutral it costs about nothing, so it mixes freely with the host.", "An electron that might trap itself beside it wasn't sought. This Zr has no valence electron left to give once the defect's charge is 0, so at +2 the further holes are on the host's atoms, some of which may have formed a new bond. Only the nearest neighbours are listed, so longer bonds may be left out. HSE06 often makes so wide a gap too narrow, by a few tenths of an eV or, in the widest, by over 2 eV, so levels may lie further from one edge or both than is given, and one just inside the true gap may be missed. The edges' error also passes into the formation energies of charged states, and of those with a shallow or localised carrier."]}, "run_times": {"this_property": ["Our DFT code, r²SCAN single point (24 atoms, 48 k-points): 9 s on 16 vCPUs (AMD EPYC).", "Our DFT code, r²SCAN single point, 4 runs (96 atoms, 1 k-point): from 27 s to 51 s on 4 vCPUs (Intel Xeon), summing to 2.7 min.", "Our DFT code, HSE06 single point with band energies (24 atoms, 3×3×3 k-mesh, bands at 3 k-points): 2.9 min on 16 vCPUs (AMD EPYC).", "Our DFT code, r²SCAN single point with band energies (24 atoms, 4×4×4 k-mesh, bands at 4 k-points): 17 s on 16 vCPUs (AMD EPYC).", "Our DFT code, r²SCAN single point with band energies (24 atoms, 4×4×4 k-mesh, bands at 14 k-points): 2.4 min on 4 vCPUs (Intel Xeon).", "Our DFT code, r²SCAN DFPT Γ-point phonons, permittivity and Born charges with their ground state (24 atoms, 48 k-points, 48-point k-mesh for the density and further k-points of its own for the field's response): 2.4 min on 16 vCPUs (AMD EPYC).", "pydefect, finite-size charge corrections, 20 runs: 2 to 4 s each on 4 vCPUs, summing to 48 s.", "Its runs, timed or not, include those on the perfect crystal, and any on an element, but not those behind its hull of competing phases."]}}